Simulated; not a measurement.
{"formula": "La3Te2S2", "space_group": "C2/m", "property": "optical response and colour of a metal", "method": {"name": "r²SCAN+rVV10", "program": "dft", "known_error": "In our tests on 21 metals, its reflectance near 633 nm missed the measured one by 4 percentage points in the median, but by 19 to 28 in copper, TiN and AuAl₂, and in an earlier test by 38 in VN."}, "notes": ["The spectrum is that of independent particles, without local fields or spin–orbit coupling. The free electrons' damping isn't calculated, but taken as 0.1 eV. The transitions between bands are smeared by 0.1 eV, and their lifetimes, which would smooth peaks and dips, are left out.", "A reflectance is a flat surface's at normal incidence, and the colour is that of its mirror reflection in daylight. They and ε are means over polarisations. The film is free-standing and has that mean ε, and the sunlight is AM1.5G. The sphere is far smaller than the wavelength, and a value for a range is a mean over photon energy.", "r²SCAN+rVV10 misplaces the f levels of La, so the transitions from or to them are unreliable.", "The lowest plasmon is taken as the first energy at which ε₁ rises through zero with an ε₂ under 2, or under 5 if that zero is sharp. The strongest peak of energy loss can lie far higher."], "structure": {"cell": {"a": 15.008, "b": 4.466, "c": 7.584, "beta": 108.64}, "sites": [["La", "2a", 0, 0, 0], ["La", "4i", 0.2401, 0, 0.7299], ["Te", "4i", 0.3907, 0, 0.1617], ["S", "4i", 0.154, 0, 0.3388]], "relaxed_in": "r²SCAN+rVV10", "starting_structure": "a calculated one from the Alexandria database"}, "values": {"unscreened_plasma_energy_of_free_electrons_eV": 2.17, "least_unscreened_plasma_energy_over_polarisations_eV": 1.6, "polarisation_of_plasmon_and_onset": "in the direction in which the crystal conducts best", "lowest_plasmon_eV": 1.09, "interband_onset_eV": null, "width_of_clear_window_above_plasmon_eV": 0.33, "reflectance_percent": {"450 nm": 25, "550 nm": 16, "633 nm": 17, "650 nm": 17}, "permittivity_at_633_nm": {"ε1": 5.2, "ε2": 2.0}, "interband_ε2": {"0.5 eV": 10, "0.75 eV": 3.6, "1 eV": 2.6, "1.25 eV": 1.5, "1.5 eV": 1.6, "2 eV": 1.9, "3 eV": 3.9, "5 eV": 7.4}, "colour_CIELAB": {"L*": 48, "a*": 6, "b*": -14, "C*": 15}, "sunlight_absorbed_by_an_opaque_piece_percent": 77, "daylight_through_a_10_nm_film_percent": 83, "width_of_hyperbolic_range_eV": 0.02, "absorption_of_a_small_sphere_in_water_um2_per_um3": {"400 to 700 nm": 4.0, "700 to 1350 nm": 7.8}, "mean_interband_ε2_from_800_to_2500_nm": 3.3}, "ground_state": {"method": "r²SCAN+rVV10", "program": "dft", "energy_above_hull_meV_per_atom": 97, "magnetic_order": "none"}, "notes_on_the_results": {"notes": ["The free electrons' plasma energy is 2.17 eV (2.7 along b, 2.1 at 31° from a and 1.6 at 49° from c). The plasmon is given for light polarised in the direction in which the crystal conducts best. With the transitions between bands, the lowest plasmon lies at 1.09 eV, where that polarisation's ε₁ rises through zero and ε₂, with the free electrons' part, is 1.2.", "Up to 8 eV, the mean ε₂ of the transitions between bands has local peaks of 1.9 at 2.0 eV, 7.5 at 4.2 eV and 7.9 at 6.2 eV. For light polarised in the direction in which the crystal conducts best, the ε₂ of the transitions between bands is already over 1 at 0.3 eV, the lowest energy that is looked at, so no onset is given. But it falls under 1 higher up. Counting only energies below 5 eV, it stays there longest from 0.80 eV, and that stretch ends at 1.43 eV. It stays under 1 from the plasmon up to 1.43 eV, which is a clear window of 0.33 eV.", "At 633 nm, depending on the polarisation, the reflectance runs from 16 to 18%, a contrast of 2 points.", "Between 0.5 and 5 eV, a small sphere of it in water absorbs with its most prominent peak at 0.92 eV, where its cross-section for each volume is 26 μm² per μm³ and ε is −3.3 + 1.7i for the polarisation that absorbs most. By 5 eV that cross-section has risen further, to 34. The sphere's plasmon needs ε₁ near −3.5 and a small ε₂.", "From 6.25 eV to 6.85 eV, ε₁ is negative for one polarisation and positive for another, and that is the widest of several such stretches. But to count as hyperbolic it has to be larger in size than ε₂ in both, and no such range is 0.05 eV wide. Within that stretch it comes nearest at 6.52 eV, where ε is −1.1 + 6.6i at 27° from a and 1.4 + 7.2i at 46° from c."]}, "run_times": {"this_property": ["r²SCAN+rVV10 single point with independent-particle optics (7 atoms, 270 k-points, 141 bands, k·p interpolation between the k-points): 69 s on 16 vCPUs (AMD EPYC)."]}}